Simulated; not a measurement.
{"formula": "Mg5Zn24", "space_group": "I-43m", "property": "relaxed structure and formation energy", "method": {"name": "r²SCAN", "program": "dft", "known_error": "On alloys and other crystals with few anions or none in our tests, it missed measured formation enthalpies by 0.05 eV per atom and volumes by 1.5% on average. Its competing phases and elements may have used any of our builds. Put on one zero, their energies agreed within 0.13 meV per atom in nine of ten, but about one magnetic run in fifty ended in another state."}, "notes": ["A learned potential took the relaxation's first steps, and DFT finished it. No distortion of lower symmetry was looked for, except any that an order of spins or orbitals brings, so the crystal may be unstable against one.", "The hull is built from a list of measured and predicted phases of these elements, in the same method. Most of those were relaxed by a learned potential and then loosely by DFT, which in a few left the potential's cell as it was.", "The states at the Fermi level are averaged over about 0.1 eV.", "A label such as Mg1 counts that element's sites, in the structure's order.", "The formation energy is relative to hcp Mg and hcp Zn.", "Our list of phases has no other structure of this formula, so none was compared."], "values": {"formation_energy_eV_per_atom": -0.055, "energy_above_hull_meV_per_atom": 37, "cohesive_energy_eV_per_atom": 1.57, "band_gap_eV": 0.0, "states_at_fermi_level_per_eV_per_atom": 0.31, "unenhanced_sommerfeld_coefficient_mJ_per_K2_per_mol_of_atoms": 0.74, "density_g_per_cm3": 6.37, "volume_Å3_per_atom": 15.21, "magnetic_order": "none", "dimensions_of_bonding": 3, "is_polar": false, "nearest_neighbours_Å": {"Zn–Zn": 2.49, "Mg–Zn": 2.73}, "neighbours": {"Mg1": "12 Zn at 2.99 Å and 4 Mg at 3.10 Å", "Mg2": "15 Zn at 2.73 to 3.17 Å and 1 Mg at 3.10 Å", "Zn1": "8 Zn at 2.49 to 2.86 Å and 4 Mg (2 at 2.97, 1 at 2.99 and 1 at 3.02 Å) [distorted icosahedron]", "Zn2": "11 Zn at 2.52 to 2.88 Å and 2 Mg at 2.73 and 3.17 Å"}, "lowest_mixture_of_other_formulas": [{"formula": "Mg2Zn11", "space_group": "Pm-3", "share_of_atoms": 0.897, "formation_energy_eV_per_atom": -0.084, "structure_is_from": "the Materials Project"}, {"formula": "MgZn2", "space_group": "P6_3/mmc", "share_of_atoms": 0.103, "formation_energy_eV_per_atom": -0.165, "structure_is_from": "the Materials Project"}], "energy_above_that_mixture_meV_per_atom": 37}, "structure": {"cell": {"a": 9.59}, "sites": [["Mg", "2a", 0, 0, 0], ["Mg", "8c", 0.1866, 0.1866, 0.1866], ["Zn", "24g", 0.092, 0.092, 0.7167], ["Zn", "24g", 0.1407, 0.1407, 0.4635]], "relaxed_in": "r²SCAN", "before_relaxation": {"source": "a calculated one from the Alexandria database", "space_group": "I-43m", "cell": {"a": 9.751}, "sites": [["Mg", "2a", 0, 0, 0], ["Mg", "8c", 0.1856, 0.1856, 0.1856], ["Zn", "24g", 0.092, 0.092, 0.7174], ["Zn", "24g", 0.1404, 0.1404, 0.463]]}}, "notes_on_the_results": {"notes": ["No lower state came from starting with parallel spins."]}, "run_times": {"relaxation_and_ground_state": ["The learned potential PET-MAD, first guess at the structure, which DFT may not use (29 atoms): 16 s on 4 vCPUs (AMD EPYC).", "r²SCAN single point, 2 runs (29 atoms): 30 s (5×5×5 k-mesh, light settings) and 33 s (3×3×3 k-mesh, spin-polarised) on 4 vCPUs (Intel Xeon).", "r²SCAN single point, 3 runs (29 atoms): from 20 s (5×5×5 k-mesh, spin-polarised, light settings) to 29 s (6×6×6 k-mesh) on 16 vCPUs (Intel Xeon), summing to 72 s.", "r²SCAN relaxation (29 atoms, 5×5×5 k-mesh, 4 steps): 23 s on 16 vCPUs (Intel Xeon).", "r²SCAN single point with band energies (29 atoms, 5×5×5 k-mesh, bands at 29 k-points): 23 s on 16 vCPUs (Intel Xeon).", "Together these used 37 vCPU-minutes."]}}